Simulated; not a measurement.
{"formula": "ZrTaV2Ge2", "space_group": "P4mm", "property": "Bader charges", "method": {"name": "r²SCAN, with Bader's analysis of the density", "program": "our DFT code", "known_error": "In our tests on over 100 crystals, our DFT code's and VASP's mean charges of an element differed by 0.01 e in the median, and by about 0.3 e at most, in perchlorates, where our DFT code's match a calculation with all the electrons."}, "notes": ["Sites are numbered by element in the order of the structure's list, and are given only where an element's atoms differ by 0.05 e or more.", "A Bader charge is not an oxidation state: in a salt it's usually smaller, and in an alloy it also counts how the atoms share the space.", "Our own script averages the atoms' charges, and gives any maximum of the density on a bond between two like atoms of a non-metal or metalloid to those atoms.", "Electrons between the atoms, as in an electride, count as an atom's unless the density has a maximum there.", "The values leave out spin–orbit coupling."], "caution": "The crystal's structure or ground state is in some doubt; see the notes after the results.", "structure": {"cell": {"a": 3.648, "c": 7.218}, "sites": [["Zr", "1a", 0, 0, 0], ["Ta", "1b", 0.5, 0.5, 0.2734], ["V", "2c", 0.5, 0, 0.6308], ["Ge", "1a", 0, 0, 0.379], ["Ge", "1b", 0.5, 0.5, 0.8854]], "relaxed_in": "r²SCAN", "starting_structure": "a calculated one from the Open Quantum Materials Database"}, "values": {"mean_charges_e": {"Zr": 1.42, "Ta": 0.71, "V": 0.57, "Ge": -1.64}, "charges_of_unlike_sites_e": {"Ge1": -1.6, "Ge2": -1.68}, "mean_basin_volumes_Å3": {"Zr": 14.2, "Ta": 17.7, "V": 11.9, "Ge": 20.1}}, "ground_state": {"method": "r²SCAN", "program": "our DFT code", "energy_above_hull_meV_per_atom": 23, "magnetic_order": "antiferromagnetic"}, "notes_on_the_results": {"notes": ["The remaining notes are on the crystal's structure and ground state.", "Only some starts reach its moments, and DFT often gives such a metal moments that the real one lacks, so this one's may not be real."]}, "run_times": {"this_property": ["Our DFT code, r²SCAN single point with Bader charges (6 atoms, 968 k-points, spin-polarised): 2.8 min on 4 vCPUs (AMD EPYC)."]}}